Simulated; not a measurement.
{"property": "formation energy and charge levels of a defect in a 2D semiconductor or insulator", "host": "monolayer HfS₂ (1T)", "formula": "HfS2", "defect": "Ru on a site of S", "symbol": "Ru_S", "series": ["Atoms on a site of S, in monolayer HfS₂, with what is put in changing", "Monolayers with Ru on the site of an anion, with the host changing"], "method": "Plane-wave PAW DFT in our DFT code, on a free-standing monolayer that repeats only in its plane, with no symmetry and no vibrations. r²SCAN+rVV10 made 112 rough relaxations in a cell of 36 sites at one k-point, from different sites, remade bonds, random moves and net spins, and from the lowest neutral shapes among 120 relaxations in a learned potential. The search had no starts from the learned potential PET-MAD. In 3,051 other cases its starts gave a neutral form over 0.1 eV (4% of a typical gap) below the other first starts' in 1.0%, and such a form of another defect in 2.4%. That test covered only neutral states. r²SCAN+rVV10 relaxed the lowest few at each charge in the main cell of 108 sites at Γ, and HSE06, which has no dispersion here, relaxed the lowest few of those, and each charge's shape at the next. r²SCAN+rVV10 also tried HSE06's lowest. rev-vdW-DF2 relaxed only r²SCAN+rVV10's lowest, or failing that HSE06's. Each of these three functionals has its own lattice, which is held. Forces were brought under 0.025 eV/Å. The charges from −2 to +2 were tried. The screened hybrid is a single point on HSE06's structure. It is r²SCAN with a share of exact exchange that follows the sheet's calculated screening, from 10% at short range to 100% at long range. Spin–orbit coupling is only in the values that name it, which are single points with any moment along the normal. Each listed charge's lowest state in the main cell was tested by our DFT code's search for lower electronic states. A charged cell is corrected to a lone defect by our own form of the dielectric-slab correction (after Komsa and others, Phys. Rev. X 4, 031044), with r²SCAN+rVV10's static polarisabilities and the far atoms' potentials.", "lab_check_and_known_error": "This kind missed its lab check for levels, sites and ionisation energies, and passed it for the type of doping. The levels were measured by tunnelling in Mo and W dichalcogenides on substrates, while these sheets are free, and are themselves uncertain by 0.1 to 0.35 eV. With spin–orbit shifts added, HSE06's one-electron levels missed 21 measured depths by 0.30 eV on average (14% of the gap, against a mark of 10%), mostly by being shallower, and ordered 87% of clearly different pairs rightly. Its charge transition levels missed 12 by 0.29 eV (15%), the screened hybrid's by 0.27 (14%), and both ordered only 55% rightly. HSE06 had the measured type of doping in 24 of 26 cases, and the site, shape or spin in 10 of 14, some of them measured on thicker crystals, and two hosts' ionisation energies missed by 3% on average. Before doubtful measurements were set aside those were 25 of 29, 10 of 15 and, for three hosts, 6%. No formation energy was checked against a measurement. In r²SCAN+rVV10, and mostly in Mo and W dichalcogenides, a cell about twice as large moved formation energies and levels by 0.02 eV on average (under 1% of the mean energy or gap), though a shallow carrier's can move by 0.2. In that functional VASP repeated 49 formation energies to 0.02 eV on average (0.7% of their mean size), and 99 levels to under 0.01 eV (0.3% of the gap). In 59 cases from across this kind, a search with three times the starts found an HSE06 state that was over 0.1 eV lower (4% of a typical gap) at 10 of 195 charges, by up to 0.85 eV, though at none in a Mo or W dichalcogenide.", "definitions": "A defect counts as named while its guests stay near their sites and no other atom leaves its own by most of a bond. Other defects of the same atoms, such as swaps, weren't searched in full. Charge transition levels are thermodynamic, between the lowest shapes and spins found at each charge, and include the weakly screened energy of charging a sheet in vacuum. Of the band gaps, only the screened hybrid's and G₀W₀'s have that energy too, so a level just beyond another method's edge (a negative depth) can be inside a free sheet's gap. The screened hybrid's depths can be a few tenths of an eV too large, as its gap is mostly wider than G₀W₀'s and lacks spin–orbit coupling. A substrate or a dielectric would narrow the gap, and make donors and acceptors shallower. A carrier spreads over the cell if its mean weight on the outer half of the atoms is over 60% of that on all. A charge that is only such a carrier isn't counted, and a method that doesn't hold a charge has no value for its levels. A defect that is positive at mid-gap acts as a donor, and one that is negative as an acceptor, while a neutral one may still be a deep trap. There two charges are given where a level lies within 0.1 eV, and a neutral defect's spread carrier counts as given up. The screening length is 2π times the in-plane polarisability. One-electron levels are Kohn–Sham eigenvalues above that method's valence band, aligned by the far atoms with no charge correction. They're among the ten bands on either side of the last filled one, less those that spread over the cell. Without spin or spin–orbit coupling each holds two electrons. HSE06's solid reservoirs have r²SCAN+rVV10's cells, which are scaled to its own minimum unless they hold layers, chains or molecules. In a limit that is rich in one of the host's elements, the monolayer sets the other's, and no further compound is considered. A method in which the monolayer is unstable against its elements has no such limits. Heights count from the bent sheet, and nearest atoms are in Å from the defect's middle, with z along the normal. Moments are Hirshfeld's. A small v is a vacancy.", "notes": ["HSE06 suits metals poorly, so its formation energies that rest on metallic Ru are less sure, though the levels don't rest on that. In HSE06, r²SCAN+rVV10 and rev-vdW-DF2 that metal has a cohesion of about 5.3, 6.7 and 7.2 eV an atom.", "Ru_S(0) is counted, in r²SCAN+rVV10 and the runs that start from it, with a net spin of 0 μB and another shape. There: One Ru lies 0.47 Å inwards and 0.89 Å sideways from a site of S, with 3 S at 2.44 and 2.81 (×2) Å and 4 Hf at 2.50 (×2), 2.73 and 3.30 Å. The sheet bends by 0.2 Å across the cell.", "Ru_S(0) has another spin within 0.05 eV in HSE06, so its spin is undecided.", "Ru_S(-1) ended with another shape in rev-vdW-DF2 than it started with.", "In HSE06 and the screened hybrid the charge -1 is stable over less than 0.15 eV, which is within the method's error."], "host_values": {"lattice_constants_Å": {"HSE06": [3.649], "r²SCAN+rVV10": [3.633], "rev-vdW-DF2": [3.629]}, "bonds_in_HSE06_Å": {"Hf–S": [2.55]}, "band_gap_eV": {"HSE06": 2.18, "screened hybrid": 3.05, "r²SCAN+rVV10": 1.63, "rev-vdW-DF2": 1.22, "r²SCAN+rVV10 with spin–orbit coupling": 1.56, "G₀W₀ from r²SCAN, on HSE06's structure": 3.04}, "valence_band_from_the_vacuum_eV": {"HSE06": -7.06, "screened hybrid": -7.5, "r²SCAN+rVV10": -6.71, "rev-vdW-DF2": -6.52, "r²SCAN+rVV10 with spin–orbit coupling": -6.64}, "static_screening_length_in_r²SCAN+rVV10_Å": 101.8, "carriers_trapped_by_the_perfect_sheet": {"about": "In the same cells and methods, the sheet with no defect was searched for a pair of holes or of electrons that traps itself, from joined atoms and broken bonds, and in HSE06 for a single carrier, from a few distortions. A positive depth means that they are lower trapped than in the band, and a negative one that the state is metastable. No barrier to trapping was calculated, and none of this was checked against a measurement.", "states": [{"carriers": "two holes", "structure_in_HSE06": "Of the host's atoms, these have drawn together: S–S from 3.65 to 2.09 Å. Of the host's atoms, these have drawn apart: Hf–S from 2.55 to 3.66 Å (×2). The sheet bends by 0.2 Å across the cell.", "transition": "(+2/0)", "above_the_valence_band_eV": {"HSE06": -0.27, "screened hybrid": 0.06, "r²SCAN+rVV10": -0.7}}]}, "formation_energy_eV_per_formula_unit": {"HSE06": -5.32, "r²SCAN+rVV10": -5.21, "rev-vdW-DF2": -4.72}}, "formation_energy_when_neutral_eV": {"caution": "Some of these results are doubtful; see the notes after them.", "from hcp Ru and α-S": {"HSE06": 5.08, "r²SCAN+rVV10": 5.61, "rev-vdW-DF2": 5.22}, "on the two limits": "They are lower bounds, since a guest's own compounds with the host's elements may form first, which can raise them by several eV.", "Hf-rich, with Ru from hcp Ru": {"HSE06": 2.43, "r²SCAN+rVV10": 3.01, "rev-vdW-DF2": 2.86}, "S-rich, with Ru from hcp Ru": {"HSE06": 5.08, "r²SCAN+rVV10": 5.61, "rev-vdW-DF2": 5.22}, "notes_on_the_results": {"caution": ["At the charge 0, r²SCAN+rVV10 has another shape or spin than HSE06, and rev-vdW-DF2 starts from that."]}}, "charge_with_the_Fermi_level_at_mid_gap": {"HSE06": "+1 or 0", "screened hybrid": "+1 or 0", "r²SCAN+rVV10": "0", "rev-vdW-DF2": "0"}, "charges_stable_within_the_gap": {"HSE06": [2, 1, 0, -1, -2], "screened hybrid": [2, 1, 0, -1, -2]}, "charge_transition_levels": [{"transition": "(+2/+1)", "caution": "Some of these results are doubtful; see the notes after them.", "from_the_vacuum_eV": {"HSE06": -6.42, "screened hybrid": -6.58, "r²SCAN+rVV10": -6.41, "rev-vdW-DF2": -6.1, "r²SCAN+rVV10 with spin–orbit coupling": -6.41}, "above_the_valence_band_eV": {"HSE06": 0.64, "screened hybrid": 0.91, "r²SCAN+rVV10": 0.3, "rev-vdW-DF2": 0.42, "r²SCAN+rVV10 with spin–orbit coupling": 0.23}, "below_the_conduction_band_eV": {"HSE06": 1.54, "screened hybrid": 2.14, "r²SCAN+rVV10": 1.32, "rev-vdW-DF2": 0.8, "r²SCAN+rVV10 with spin–orbit coupling": 1.33}, "notes_on_the_results": {"caution": ["At the charge +2 the same atoms were 0.4 eV lower as another defect, in HSE06, which isn't counted. At the charge +1 the same atoms were 0.2 eV lower as another defect, in HSE06, which isn't counted."]}}, {"transition": "(+1/0)", "caution": "Some of these results are doubtful; see the notes after them.", "from_the_vacuum_eV": {"HSE06": -5.87, "screened hybrid": -5.92, "r²SCAN+rVV10": -6.03, "rev-vdW-DF2": -6.42, "r²SCAN+rVV10 with spin–orbit coupling": -6.03}, "above_the_valence_band_eV": {"HSE06": 1.19, "screened hybrid": 1.58, "r²SCAN+rVV10": 0.68, "rev-vdW-DF2": 0.1, "r²SCAN+rVV10 with spin–orbit coupling": 0.61}, "below_the_conduction_band_eV": {"HSE06": 1.0, "screened hybrid": 1.48, "r²SCAN+rVV10": 0.94, "rev-vdW-DF2": 1.12, "r²SCAN+rVV10 with spin–orbit coupling": 0.95}, "notes_on_the_results": {"caution": ["At the charge 0, r²SCAN+rVV10 has another shape or spin than HSE06, and rev-vdW-DF2 starts from that. At the charge +1 the same atoms were 0.2 eV lower as another defect, in HSE06, which isn't counted."]}}, {"transition": "(0/-1)", "caution": "Some of these results are doubtful; see the notes after them.", "from_the_vacuum_eV": {"HSE06": -5.19, "screened hybrid": -5.3, "r²SCAN+rVV10": -5.34, "rev-vdW-DF2": -5.47, "r²SCAN+rVV10 with spin–orbit coupling": -5.33}, "above_the_valence_band_eV": {"HSE06": 1.87, "screened hybrid": 2.2, "r²SCAN+rVV10": 1.37, "rev-vdW-DF2": 1.05, "r²SCAN+rVV10 with spin–orbit coupling": 1.31}, "below_the_conduction_band_eV": {"HSE06": 0.31, "screened hybrid": 0.86, "r²SCAN+rVV10": 0.26, "rev-vdW-DF2": 0.17, "r²SCAN+rVV10 with spin–orbit coupling": 0.25}, "notes_on_the_results": {"caution": ["At the charge 0, r²SCAN+rVV10 has another shape or spin than HSE06, and rev-vdW-DF2 starts from that."]}}, {"transition": "(-1/-2)", "from_the_vacuum_eV": {"HSE06": -5.19, "screened hybrid": -5.26, "r²SCAN+rVV10": -5.25, "rev-vdW-DF2": -5.39, "r²SCAN+rVV10 with spin–orbit coupling": -5.25}, "above_the_valence_band_eV": {"HSE06": 1.87, "screened hybrid": 2.24, "r²SCAN+rVV10": 1.46, "rev-vdW-DF2": 1.13, "r²SCAN+rVV10 with spin–orbit coupling": 1.39}, "below_the_conduction_band_eV": {"HSE06": 0.31, "screened hybrid": 0.82, "r²SCAN+rVV10": 0.17, "rev-vdW-DF2": 0.1, "r²SCAN+rVV10 with spin–orbit coupling": 0.17}}], "agreement_of_the_methods": "HSE06, r²SCAN+rVV10 and rev-vdW-DF2 agree on the sign of the formation energy from the elements, and span 0.53 eV, or 9% of the largest. HSE06, screened hybrid, r²SCAN+rVV10 and rev-vdW-DF2 agree on its charge at mid-gap, though a level lies close to there. From the vacuum, the 4 functionals' (+2/+1) levels span 0.48 eV, or 22% of HSE06's gap. From the vacuum, the 4 functionals' (+1/0) levels span 0.55 eV, or 25% of HSE06's gap. From the vacuum, the 4 functionals' (0/-1) levels span 0.28 eV, or 13% of HSE06's gap. From the vacuum, the 4 functionals' (-1/-2) levels span 0.20 eV, or 9% of HSE06's gap.", "states": [{"charge": 2, "method": "HSE06", "net_spin_μB": 0, "structure": "One Ru lies 0.43 Å beyond the sheet's outer plane of atoms, bridging two atoms, with 2 S at 2.32 Å and 3 Hf at 2.76 (×2) and 3.54 Å. A site of S is empty, and around it Hf–Hf is 3.54 and 3.96 (×2) Å, against 3.65 Å in the perfect sheet. The sheet bends by 0.4 Å across the cell.", "Bader_charges_e": ["Ru -0.02"], "one_electron_levels_in_the_gap_eV": {"HSE06": ["0.02: filled, 52% on S, 41% on Ru, 7% on Hf", "2.03: empty, 43% on Hf, 30% on S, 26% on Ru", "2.14: empty, 52% on Ru, 29% on S, 19% on Hf"], "r²SCAN+rVV10 with spin–orbit coupling": ["0.05 (×2): filled", "1.18 (×2): empty", "1.34 (×2): empty"]}, "charge_correction_eV": 1.97, "nearest_atoms": ["Ru 0.61 -0.36 1.51", "S 1.25 -2.56 1.10", "S 2.83 0.20 1.10", "Hf -0.51 -1.75 -0.59", "Hf 1.26 1.32 -0.59", "Hf -2.69 1.56 -0.53", "S -2.23 -2.58 1.13", "S 1.13 3.23 1.13", "S -2.44 3.37 1.16", "S -4.14 0.43 1.17", "Hf 3.12 -1.80 -0.54", "S 1.31 -0.75 -2.06", "S -0.67 2.44 -1.74", "S -2.45 -0.64 -1.74"], "next_states_found": [{"higher_by_eV": {"HSE06": 0.05}, "net_spin_μB": 4, "structure": "One Ru lies 0.12 Å beyond the sheet's outer plane of atoms, bridging two atoms, with 3 S at 2.42 (×2) and 2.89 Å and 3 Hf at 2.84 (×2) and 3.03 Å. A site of S is empty, and around it Hf–Hf is 3.99 (×2) and 4.22 Å, against 3.65 Å in the perfect sheet. The sheet bends by 0.2 Å across the cell."}]}, {"charge": 1, "method": "HSE06", "net_spin_μB": 3, "structure": "One Ru lies 0.01 Å beyond the sheet's outer plane of atoms, with 3 S at 2.44 (×2) and 2.85 Å and 3 Hf at 2.71 (×2) and 2.92 Å. A site of S is empty, and around it Hf–Hf is 3.87 (×2) and 4.08 Å, against 3.65 Å in the perfect sheet. The sheet bends by 0.2 Å across the cell.", "largest_moments_μB": ["Ru 2.11", "S 0.16", "Hf 0.12", "Hf 0.12", "Hf 0.12", "S 0.07", "S 0.07"], "Bader_charges_e": ["Ru -0.22"], "one_electron_levels_in_the_gap_eV": {"HSE06": ["0.03: up, filled, 74% on S, 20% on Ru, 7% on Hf", "1.10: up, filled, 35% on Hf, 33% on Ru, 32% on S", "0.20: down, filled, 52% on S, 34% on Ru, 13% on Hf", "0.49: down, filled, 60% on Ru, 30% on S, 10% on Hf"], "r²SCAN+rVV10 with spin–orbit coupling": ["0.01: filled", "0.12: filled", "0.39: filled", "0.76: filled", "1.49: empty"]}, "charge_correction_eV": 0.51, "nearest_atoms": ["Ru -0.66 -0.38 1.29", "S -1.02 -2.80 1.31", "S -2.93 0.52 1.31", "Hf -1.27 1.62 -0.43", "Hf 0.77 -1.92 -0.43", "Hf 2.59 1.50 -0.29", "S -1.17 -0.67 -1.51", "Hf -2.95 -1.70 0.03", "S 4.19 0.37 1.29", "S 2.42 3.44 1.29", "S -1.16 3.49 1.23", "S 2.44 -2.75 1.23", "S 2.53 -0.66 -1.64", "S 0.70 2.52 -1.64"], "next_states_found": [{"higher_by_eV": {"HSE06": 0.1}, "net_spin_μB": 3, "structure": "One Ru lies 0.44 Å beyond the sheet's outer plane of atoms, bridging two atoms, with 2 S at 2.41 Å and 3 Hf at 2.82 (×2) and 3.12 Å. A site of S is empty, and around it Hf–Hf is 3.66 and 3.91 (×2) Å, against 3.65 Å in the perfect sheet. The sheet bends by 0.2 Å across the cell."}, {"higher_by_eV": {"HSE06": 0.24}, "net_spin_μB": 1, "structure": "One Ru lies 0.41 Å outwards and 1.35 Å sideways from a site of S, with 3 Hf at 2.42 and 3.64 (×2) Å and 2 S at 2.43 Å. The sheet bends by 0.3 Å across the cell."}]}, {"charge": 0, "method": "HSE06", "net_spin_μB": 2, "structure": "One Ru lies 0.23 Å outwards and 1.06 Å sideways from a site of S, with 4 Hf at 2.59 (×2), 3.50 and 3.54 Å and 2 S at 2.60 Å. The sheet bends by 0.3 Å across the cell.", "largest_moments_μB": ["Ru 1.76", "Hf 0.07", "S 0.06", "S 0.06"], "Bader_charges_e": ["Ru -0.51"], "one_electron_levels_in_the_gap_eV": {"HSE06": ["0.14: up, filled, 48% on Ru, 43% on S, 9% on Hf", "0.84: up, filled, 36% on Ru, 35% on Hf, 29% on S", "0.07: down, filled, 53% on S, 35% on Ru, 12% on Hf", "0.41: down, filled, 48% on Ru, 36% on S, 16% on Hf", "0.49: down, filled, 46% on Ru, 32% on S, 23% on Hf"], "r²SCAN+rVV10 with spin–orbit coupling": ["0.03 (×2): filled", "0.15 (×2): filled", "0.25 (×2): filled"]}, "nearest_atoms": ["Ru 0.00 0.00 1.39", "Hf 0.88 -1.50 -0.52", "Hf -0.86 1.51 -0.53", "S -0.82 -2.46 1.19", "S -2.54 0.52 1.19", "Hf 2.72 1.57 -0.15", "S -0.90 3.55 1.15", "S 2.62 -2.55 1.15", "S 2.65 3.61 1.34", "S 4.45 0.49 1.34", "Hf -2.70 -1.56 -0.29", "S -1.02 -0.59 -1.99", "S 1.02 2.68 -1.69", "S 2.83 -0.45 -1.69"], "next_states_found": [{"higher_by_eV": {"HSE06": 0.02}, "net_spin_μB": 0, "structure": "One Ru lies 0.47 Å inwards and 0.93 Å sideways from a site of S, with 3 S at 2.42 and 2.79 (×2) Å and 4 Hf at 2.50 (×2), 2.76 and 3.28 Å. The sheet bends by 0.2 Å across the cell."}, {"higher_by_eV": {"HSE06": 0.42}, "net_spin_μB": 0, "structure": "One S lies 0.33 Å beyond the sheet's outer plane of atoms, in a hollow, with 2 Hf at 2.44 and 2.66 Å and 1 Ru at 2.45 Å. One Ru lies 0.10 Å outwards and 0.30 Å sideways from a site of S, with 3 Hf at 2.42, 2.60 and 2.78 Å and 2 S at 2.45 and 2.86 Å. A site of S is empty, and around it Hf–Hf is 3.65, 4.08 and 4.10 Å, against 3.65 Å in the perfect sheet. Those two sites are 3.65 Å apart, in one plane of atoms. The sheet bends by 0.4 Å across the cell."}]}, {"charge": -1, "method": "HSE06", "net_spin_μB": 1, "structure": "One Ru lies 0.12 Å outwards and 0.46 Å sideways from a site of S, with 3 Hf at 2.47, 2.51 and 2.73 Å and 1 S at 2.87 Å. The sheet bends by 0.2 Å across the cell.", "largest_moments_μB": ["Ru 0.79", "Hf 0.10", "S 0.06"], "Bader_charges_e": ["Ru -0.86"], "one_electron_levels_in_the_gap_eV": {"HSE06": ["0.04: up, filled, 55% on S, 35% on Ru, 11% on Hf", "0.66: up, filled, 38% on Ru, 33% on Hf, 28% on S", "0.01: down, filled, 63% on S, 23% on Ru, 13% on Hf", "0.22: down, filled, 58% on Ru, 26% on S, 16% on Hf", "0.58: down, filled, 49% on Ru, 26% on Hf, 25% on S", "2.04: down, empty, 45% on Hf, 31% on S, 24% on Ru"], "r²SCAN+rVV10 with spin–orbit coupling": ["0.05: filled", "0.16: filled", "0.43 (×2): filled", "1.25: empty"]}, "charge_correction_eV": 0.44, "nearest_atoms": ["Ru 0.00 0.00 1.36", "Hf 2.09 1.00 -0.08", "Hf 0.41 -1.91 -0.15", "Hf -1.25 1.05 -0.55", "S -2.87 0.01 1.20", "S -1.33 3.10 1.14", "S -1.39 -3.15 1.27", "S 3.98 0.02 1.39", "S 2.21 -3.11 1.33", "S 2.20 3.17 1.32", "S -1.41 -1.15 -1.83", "S 2.33 -1.03 -1.58", "S 0.59 2.23 -1.77"], "next_states_found": [{"higher_by_eV": {"HSE06": 0.01}, "net_spin_μB": 1, "structure": "One Ru lies 0.12 Å outwards from a site of S, with 3 Hf at 2.51 Å. The sheet bends by 0.2 Å across the cell."}]}, {"charge": -2, "method": "HSE06", "net_spin_μB": 0, "structure": "One Ru lies 0.16 Å outwards from a site of S, with 3 Hf at 2.47 Å.", "Bader_charges_e": ["Ru -1.14"], "one_electron_levels_in_the_gap_eV": {"HSE06": ["0.23 (×2): filled, 60% on Ru, 22% on S, 18% on Hf", "0.97: filled, 41% on Ru, 36% on Hf, 23% on S"], "r²SCAN+rVV10 with spin–orbit coupling": ["0.19 (×2): filled", "0.31 (×2): filled", "0.72 (×2): filled"]}, "charge_correction_eV": 1.83, "nearest_atoms": ["Ru 0.00 0.00 1.52", "Hf 1.65 0.96 -0.05", "Hf -1.65 0.96 -0.05", "Hf 0.00 -1.90 -0.05", "S 3.63 -0.01 1.38", "S -1.83 -3.14 1.39", "S 1.80 3.16 1.38", "S -3.63 -0.01 1.39", "S 1.83 -3.14 1.37", "S -1.81 3.16 1.38", "S 1.87 -1.07 -1.58", "S 0.00 2.17 -1.58", "S -1.88 -1.08 -1.57"]}], "lowest_neutral_shapes_of_the_search": [{"method": "r²SCAN+rVV10, roughly, in the small cell", "above_the_lowest_eV": 0.0, "net_spin_μB": 0, "structure": "One Ru lies 0.45 Å inwards and 0.94 Å sideways from a site of S, with 3 S at 2.43 and 2.80 (×2) Å and 4 Hf at 2.49 (×2), 2.76 and 3.32 Å."}, {"method": "r²SCAN+rVV10, roughly, in the small cell", "above_the_lowest_eV": 0.04, "net_spin_μB": 2, "structure": "One Ru lies 0.25 Å outwards and 1.17 Å sideways from a site of S, with 2 S at 2.56 and 2.58 Å and 4 Hf at 2.58 (×2), 3.41 and 3.66 Å."}, {"method": "r²SCAN+rVV10, roughly, in the small cell", "above_the_lowest_eV": 0.08, "net_spin_μB": 0, "structure": "One Ru lies 1.04 Å from the sheet's middle plane, in a hollow, with 3 S at 2.41 and 2.50 (×2) Å and 4 Hf at 2.50 (×2), 2.83 and 3.70 Å. A site of S is empty, and around it Hf–Hf is 3.69 (×2) and 4.16 Å, against 3.63 Å in the perfect sheet."}, {"method": "r²SCAN+rVV10, roughly, in the small cell", "above_the_lowest_eV": 0.16, "net_spin_μB": 2, "structure": "One Ru lies 0.17 Å outwards and 0.79 Å sideways from a site of S, with 3 Hf at 2.52 and 2.83 (×2) Å and 2 S at 2.70 Å. The sheet bends by 0.2 Å across the cell."}], "run_times": ["r²SCAN+rVV10 single point in our DFT code (36 atoms): 14 s on 4 vCPUs (AMD EPYC).", "r²SCAN+rVV10 rough relaxations of the search, up to eight in turn, in our DFT code, 22 runs (36 atoms): 191 to 2,075 s each on 4 vCPUs (AMD EPYC 9755).", "relaxations with a learned potential, and not DFT (36 atoms): 7 s on one shared H100.", "r²SCAN+rVV10 single point in our DFT code, 7 runs (108 atoms): 43 to 257 s each on 16 vCPUs (AMD EPYC, AMD EPYC 9755, Intel Xeon 6975P-C).", "r²SCAN+rVV10 relaxation in our DFT code, 17 runs (108 atoms): 154 to 870 s each on 16 vCPUs (AMD EPYC 9755).", "HSE06 single point in our DFT code (108 atoms): 17 s on one H200.", "HSE06 relaxation in our DFT code, 20 runs (108 atoms): 13 to 47 s each on one H100.", "HSE06 search for a lower electronic state in our DFT code, 8 runs (108 atoms): 45 to 133 s each on one H100.", "r²SCAN+rVV10 search for a lower electronic state in our DFT code, 7 runs (108 atoms): 517 to 3,001 s each on 16 vCPUs (AMD EPYC 9755).", "screened hybrid single point in our DFT code (108 atoms): 38 s on one H200.", "screened hybrid single point with a search for a lower electronic state in our DFT code, 5 runs (108 atoms): 51 to 128 s each on one H100.", "rev-vdW-DF2 single point in our DFT code (108 atoms): 30 s on 16 vCPUs (AMD EPYC).", "rev-vdW-DF2 relaxation with a search for a lower electronic state in our DFT code, 5 runs (108 atoms): 140 to 522 s each on 16 vCPUs (AMD EPYC 9755).", "r²SCAN+rVV10 spin–orbit single point in our DFT code (108 atoms): 22 s on one H100.", "r²SCAN+rVV10 spin–orbit single point with a search for a lower electronic state in our DFT code, 5 runs (108 atoms): 21 to 50 s each on one H100."]}